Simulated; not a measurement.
{"step": "SiHF2* → SiF2* + H*", "face": "C54-TiSi₂(111)", "about": "Part of a network of reactions for the thermal atomic layer deposition of TiSi2 on itself. The slab was cut from the crystal at rev-vdW-DF2's lattice (a = 4.805, b = 8.267, c = 8.541 Å), and is 6.9 Å thick, with its lowest 42% of atoms held and Si outermost. In rev-vdW-DF2 it had the lowest surface energy of 26 endings of 9 low-index faces that aren't polar, each in its smallest cell, at chemical potentials midway between those of the film's equilibria with its two neighbouring solids. In rev-vdW-DF2's tests of this slab with Cl, CO and an adatom, a finer k-mesh than the energies' moved an energy of adsorption by up to 0.01 eV (1.1%), a wider cell (where the site was the same) by 0.006 eV (0.5%), and more held layers by 0.04 eV (3.5%), where the percentages are of those energies' mean size. The film is taken to be this form of the crystal, though it may grow in another, or be amorphous.", "method": "Plane-wave PAW DFT in our DFT code. rev-vdW-DF2 made the structures and vibrations, from starts that learned potentials proposed, and r²SCAN+rVV10, optB88-vdW and RPBE are single points on those structures. optB88-vdW is close kin to rev-vdW-DF2, so their agreement shows little, and RPBE has no dispersion, so it binds large fragments too weakly. A star marks what is adsorbed. Each fragment is alone in its cell on a clean face, where a film that grows is crowded and rough. Energies are electronic, with no zero-point energy unless they say so. The slab is Ti24Si48, with its lowest 30 atoms held, in a cell of 1.36 nm² by 22.5 Å, with a dipole correction. Its k-mesh is 2×2 shifted for structures and 3×3 for energies, which are extrapolated from a Gaussian smearing of 0.2 eV. Each energy had a search for lower electronic states. rev-vdW-DF2's also tested for a magnet, and the other methods have spin only where it found one. Wavenumbers are with the slab held still, so by the reduced mass the stretch of a bond to one of its atoms is too low, by up to about half where that atom is much the lighter. Reactants and products are each at their lowest found, and apart, from runs that aren't among those timed here. Atoms count as bonded within 1.22 times the sum of their covalent radii plus 0.1 Å, and hollows of different stacking aren't told apart.", "search": "The learned potential PET-MAD began 18 scans and 40 guesses with the bonds half made, and refined the lowest, which it also tried at 24 other places. Another learned potential climbed from 32 copies of the lowest tops. DFT tried 4 of the lowest paths, and a lower one may exist. Moves between sites and conformers are taken to be faster than the step. One calculator jumped between all these structures, which is the likely cause of any warning on its trajectory's energy.", "known_errors": ["Against 15 barriers of small molecules on Ru, Rh, Ir and NiAl, derived from measurements (three are those of functionals that match molecular beams, one of them RPBE), the mean absolute error was 0.41 eV (46% of the mean size) in rev-vdW-DF2, 0.50 (55%) in r²SCAN+rVV10, 0.35 (39%) in optB88-vdW and 0.16 (18%) in RPBE. On average rev-vdW-DF2 put the 7 from the gas 0.56 eV (77%) too low, the 5 splittings on the surface 0.29 eV (31%) too low and the 3 recombinations 0.28 eV (22%) too high. In rev-vdW-DF2, 29 differences between them of over 0.2 eV (0.87 on average) were 58% off, and 86% had the right sign. So rev-vdW-DF2 missed our pass mark (0.2 eV and 25%, with differences under 50% off and 85% right in sign). RPBE met it. Trends between faces are barely tested. No measured case had a halogen, a precursor or a large ligand, or was on Mo or a silicide.", "A random 162 steps were searched again on PET-MAD alone, about three times as hard and from another seed. In rev-vdW-DF2 its top was over 0.1 eV lower (about 14% of a typical barrier) in 24, and that much higher in 11. Only 10 of the lower ones were converged saddles that lead to the products, and those were at most 0.5 eV lower.", "As a test of the program alone, VASP made r²SCAN+rVV10 single points on the same structures for 1099 steps of smaller fragments without spin. Its barriers differed from our DFT code's by a mean 0.004 eV (0.6% of their mean size), and by at most 0.03."], "outcome": "The top is a saddle that was converged on DFT's forces, with a negative curvature along its mode. DFT relaxations from its two sides gave the structures before and after it. Those could stop at 0.05 eV/Å, so either may be a shelf and no true minimum.", "top_above_the_reactants_eV": {"rev-vdW-DF2": 0.24, "r²SCAN+rVV10": 0.23, "optB88-vdW": 0.28, "RPBE": 0.19, "range": "0.09 eV, 38% of their mean size (0.05 eV without RPBE)"}, "reaction_energy_eV": {"rev-vdW-DF2": -0.12, "r²SCAN+rVV10": -0.13, "optB88-vdW": -0.06, "RPBE": -0.05, "range": "0.08 eV, of values near zero (0.07 eV without RPBE)", "signs": "agree"}, "rates": {"about": "By transition-state theory, at kT/h over the highest in free energy of the top and the two sides, with no tunnelling, diffusion or count of equivalent paths. Where two fragments meet, a constant is per site, and is to be multiplied by both coverages. The adsorbate's atoms vibrate harmonically on a rigid slab, with imaginary modes and those under 50 cm⁻¹ raised to that, which understates the entropy of what is loosely bound.", "°C": [200, 300, 400], "forward": {"rev-vdW-DF2_zero_point_change_to_the_top_eV": -0.04, "rev-vdW-DF2_prefactor_over_the_top_at_300_°C_per_s": "1.3e+12", "log10_rate_constant_per_s": {"rev-vdW-DF2": [10.0, 10.4, 10.6], "r²SCAN+rVV10": [10.1, 10.4, 10.7], "optB88-vdW": [9.5, 10.0, 10.3], "RPBE": [10.5, 10.8, 11.0], "range": [1.0, 0.8, 0.7], "range_without_RPBE": [0.6, 0.4, 0.4]}}, "backward": {"rev-vdW-DF2_zero_point_change_to_the_top_eV": -0.01, "rev-vdW-DF2_prefactor_over_the_top_at_300_°C_per_s": "2.2e+12", "log10_rate_constant_per_s": {"rev-vdW-DF2": [8.6, 9.2, 9.7], "r²SCAN+rVV10": [8.5, 9.2, 9.7], "optB88-vdW": [8.8, 9.4, 9.9], "RPBE": [9.8, 10.3, 10.6], "range": [1.3, 1.1, 0.9], "range_without_RPBE": [0.3, 0.2, 0.2]}}}, "in_rev-vdW-DF2": {"apart": {"SiHF2*": "Si to 2 Si and 1 Ti", "SiF2*": "Si to 2 Si and 1 Ti", "H*": "H to 1 Si and 1 Ti"}, "along_the_path": {"before": {"eV_against_the_top_on_the_structures_mesh": -0.24, "parting_Si2–H3_Å": 1.5, "bonded": "Si to 1 Si and 1 Ti"}, "top": {"eV_against_the_top_on_the_structures_mesh": 0.0, "parting_Si2–H3_Å": 1.66, "bonded": "Si to 1 Si and 1 Ti; H to 1 Si"}, "after": {"eV_against_the_top_on_the_structures_mesh": -0.07, "parting_Si2–H3_Å": 2.51, "bonded": "Si to 1 Si and 1 Ti; H to 1 Si"}}, "at_the_top": {"bonds_to_the_slab_Å": {"Si2–Si(s)": [2.49], "Si2–Ti(s)": [2.56], "H3–Si(s)": [1.86]}, "own_bonds_Å": {"F1–Si2": 1.62, "Si2–H3": 1.66, "Si2–F4": 1.62}, "bader_charge_e": -0.53, "bader_charges_e": {"F1": -0.86, "Si2": 1.85, "H3": -0.66, "F4": -0.86}, "work_function_eV": {"clean": 4.68, "with_it": 5.11}, "d_band_centre_of_the_bonded_atoms_when_clean_eV": 1.13, "largest_move_of_a_slab_atom_Å": 0.23, "wavenumbers_cm-1": "70i 43 92 133 159 224 329 679 784 824 893 1421", "structure_Å": "F1 0.00 0.00 2.40; Si2 -1.31 0.38 1.52; H3 -2.16 -1.01 1.75; F4 -2.13 1.34 2.53; Ti(s) -1.43 0.99 -0.96; Si(s) -2.94 -0.82 0.07"}}, "run_times": ["a search for a fragment's poses with the learned potential PET-MAD (76 atoms): 444 s on 16 vCPUs (AMD EPYC).", "a search for a step's saddles with the learned potential PET-MAD (76 atoms): 519 s on 16 vCPUs (AMD EPYC).", "rev-vdW-DF2 search for a saddle and its ends in our DFT code, with the learned potential PET-MAD choosing the steps, 2 runs (76 atoms): 278 to 1,940 s each on 16 vCPUs (AMD EPYC).", "rev-vdW-DF2 relaxation of a slab in our DFT code (72 atoms): 25 s on 16 vCPUs (AMD EPYC).", "rev-vdW-DF2 single point on a slab in our DFT code, with a search for lower electronic states, 3 runs (72 to 76 atoms): 15 to 270 s each on 16 vCPUs (AMD EPYC).", "r²SCAN+rVV10 single point on a slab in our DFT code, with a search for lower electronic states, 2 runs (72 to 76 atoms): 68 to 172 s each on 16 vCPUs (AMD EPYC).", "optB88-vdW single point on a slab in our DFT code, with a search for lower electronic states, 2 runs (72 to 76 atoms): 23 to 43 s each on 16 vCPUs (AMD EPYC).", "RPBE single point on a slab in our DFT code, with a search for lower electronic states, 2 runs (72 to 76 atoms): 31 to 44 s each on 16 vCPUs (AMD EPYC).", "searches for saddles and their ends with a learned potential, and not DFT (76 atoms): 19 s on one shared H100.", "rev-vdW-DF2 force constants of an adsorbate by finite differences in our DFT code (76 atoms): 306 s on 16 vCPUs (AMD EPYC)."]}